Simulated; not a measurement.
{"formula": "Ba2TeI2", "space_group": "P-3m1", "property": "band gap", "method": {"name": "HSE06, without phonons or spin–orbit coupling, but for the values that name the coupling", "program": "dft", "known_error": "In our tests on 150 semiconductors to which it gave 1 to 4 eV, HSE06 missed the measured gap by 0.3 eV on average, and was up to about 1 eV too narrow in ionic ones."}, "notes": ["The change that spin–orbit coupling makes to the gap is from HSE06 made self-consistent with it.", "In our tests on 16 gaps under 4 eV, HSE06 with the coupling was 0.2 eV narrower than measured on average, and it can be 1 eV narrower in an ionic crystal."], "structure": {"cell": {"a": 5.068, "c": 10.635}, "sites": [["Ba", "2d", "1/3", "2/3", 0.1873], ["Te", "1a", 0, 0, 0], ["I", "2d", "1/3", "2/3", 0.6451]], "relaxed_in": "r²SCAN+rVV10", "starting_structure": "a calculated one from the Alexandria database"}, "values": {"band_gap_eV": 3.32, "gap_type": "indirect", "valence_top_at": "Γ", "conduction_bottom_at": "M", "least_direct_gap_eV": 3.63, "least_direct_gap_at": "M", "band_gap_with_spin_orbit_eV": 3.04, "least_direct_gap_with_spin_orbit_eV": 3.39}, "ground_state": {"method": "r²SCAN+rVV10", "program": "dft", "energy_above_hull_meV_per_atom": 61, "band_gap_eV": 2.84, "band_gap_with_spin_orbit_eV": 2.6, "magnetic_order": "none"}, "notes_on_the_results": {"notes": ["The remaining notes are on the crystal's structure and ground state.", "The crystal's relaxation began in space group C2/m with 5 atoms in the primitive cell, and ended within 0.03 Å of the higher symmetry of space group P-3m1."]}, "run_times": {"this_property": ["HSE06 single point with band energies, 2 runs (5 atoms): 5 s (24 k-points, bands at 1 k-point) and 26 s (42 k-points, bands at 4 k-points) on 16 vCPUs.", "HSE06+SOC single point with band energies (5 atoms, 24 k-points, bands at 1 k-point): 90 s on 16 vCPUs (Intel Xeon).", "Together these used 32 vCPU-minutes."]}}